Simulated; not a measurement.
{"formula": "SnS2", "space_group": "P6_3mc", "property": "self-trapping of a carrier as a small polaron", "of": {"carrier": "electron"}, "method": {"name": "r²SCAN+rVV10 supercell at one k-point, searched from several distortions in PBEsol, with the carrier's self-interaction avoided by taking its energy from an orbital of the distorted, neutral cell and its forces from a run with a twentieth of it, and corrected for the cell's size", "program": "VASP 6.6.1, with our DFT code for the permittivities, and pydefect 0.10.1 for the correction", "known_error": "In 34 cases in oxides and halides, of which only three were free holes, it agreed with measurement on whether a carrier traps itself."}, "notes": ["A starting distortion around a single atom was calculated for Sn, and for no other element.", "The values leave out spin–orbit coupling.", "The remaining notes are on the crystal's structure and ground state.", "The gap in r²SCAN+rVV10 is typically 20 to 30% too narrow, by our tests."], "values": {"trapping_energy_eV": 0.0}, "structure": {"cell": {"a": 3.661, "c": 11.943}, "sites": [["Sn", "2b", "1/3", "2/3", 0], ["S", "2a", 0, 0, 0.1227], ["S", "2b", "1/3", "2/3", 0.3774]], "relaxed_in": "r²SCAN+rVV10", "starting_structure": "a calculated one from the Materials Project"}, "ground_state": {"method": "r²SCAN+rVV10", "program": "our DFT code", "energy_above_hull_meV_per_atom": 0, "magnetic_order": "none"}, "notes_on_the_results": {"notes": ["The supercell has 54 atoms, and its images lie 11.0 Å apart. In that cell, at one mean-value k-point, away from Γ, VASP relaxed two starting distortions with PBEsol, in which none bound the electron, and then the likeliest of them with r²SCAN+rVV10. In r²SCAN+rVV10, at that k-point, the undistorted cell's lowest empty orbital is 53% on Sn and 47% on S, counting only what lies within spheres about the atoms, which would miss much of it if it is s-like.", "No self-trapped electron was found. Held on a single Sn (one with 6 S neighbours), it costs 0.34 eV more than a free electron at the conduction-band bottom, and is on the verge of spreading out. So the trapping energy is given as 0. A large polaron, wider than the cell, isn't ruled out."]}, "run_times": {"this_property": ["Our DFT code, r²SCAN single point, 2 runs (6 atoms): 9 s (98 k-points) and 13 s (400 k-points) on 4 vCPUs (Intel Xeon).", "Our DFT code, r²SCAN single point with band energies, 3 runs (6 atoms, 98 k-points): from 9 s (bands at 8 k-points) to 19 s (bands at 64 k-points) on 4 vCPUs (Intel Xeon), summing to 38 s.", "Our DFT code, r²SCAN DFPT Γ-point phonons, permittivity and Born charges with their ground state (6 atoms, 192 k-points, further k-points of its own for the field's response): 18 s on 16 vCPUs (AMD EPYC).", "pydefect, finite-size charge corrections, 3 runs: 3 to 4 s each on 4 vCPUs (AMD EPYC), summing to 10 s."]}}